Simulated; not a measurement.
{"formula": "Sc5Zn", "space_group": "C2/m", "property": "a calculation that gave no result", "of": {"calculation": "a calculation of field gradients", "settings": {"element": "Sc", "spin_orbit": false}}, "method": {"name": "a calculation of field gradients, for the crystal as relaxed in r²SCAN", "program": "dft"}, "caution": "The crystal's structure or ground state is in some doubt; see the notes after the results.", "structure": {"cell": {"a": 11.271, "b": 3.385, "c": 7.834, "beta": 112.73}, "sites": [["Sc", "2a", 0, 0, 0], ["Sc", "4i", 0.3289, 0, 0.1982], ["Sc", "4i", 0.358, 0, 0.6369], ["Zn", "2c", 0, 0, 0.5]], "relaxed_in": "r²SCAN", "starting_structure": "a calculated one from the Alexandria database"}, "ground_state": {"method": "r²SCAN", "program": "dft", "energy_above_hull_meV_per_atom": 64, "magnetic_order": "antiferromagnetic", "kind_of_order_is_decided_in_this_method": false}, "notes_on_the_results": {"notes": ["The electrons settled in another state when they were calculated again.", "The remaining notes are on the crystal's structure and ground state.", "The magnetic order is undecided, since the lowest states are too close to rank with confidence. DFT often gives a metal weak moments that the real one lacks, so this one's may not be real."]}, "run_times": {"this_calculation": ["r²SCAN single point with electric field gradients, 2 runs (12 atoms, 720 k-points, spin-polarised): 4.1 to 7.9 min each on 16 vCPUs (AMD EPYC)."]}}